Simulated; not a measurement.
{"formula": "Mg5Tl2", "space_group": "Ibam", "property": "electric field gradients and quadrupole couplings", "method": {"name": "r²SCAN", "program": "dft", "known_error": "In our tests on 74 crystals, 83 quadrupole couplings of various elements lay typically 10% from the measured ones, and within 25% four times in five, though small ones can be far off."}, "notes": ["The gradients are for atoms at rest. Vzz is the tensor's principal value of largest size. A coupling is the size of eQVzz/h, for the isotope's tabulated quadrupole moment Q (Stone, IAEA, INDC(NDS)-0833, 2021). A site's number counts its element's sites in the structure's order.", "Spin–orbit coupling is left out, which can move the gradients at and beside Tl. In our tests it moved some heavy elements' by next to nothing, and Bi's in Bi₂Se₃ by over half.", "We haven't compared a gradient at Tl with measurement, so the known error doesn't cover it."], "caution": "Some of these results are doubtful; see the notes after them.", "structure": {"cell": {"a": 7.288, "b": 14.119, "c": 6.243}, "sites": [["Mg", "4a", 0, 0, 0.25], ["Mg", "8g", 0, 0.2318, 0.25], ["Mg", "8j", 0.1641, 0.4114, 0], ["Tl", "8j", 0.2313, 0.6216, 0]], "relaxed_in": "r²SCAN", "starting_structure": "a calculated one from the Materials Project"}, "values": {"sites": {"Mg1": {"Vzz_1e21_V_per_m2": 0.32, "asymmetry": 0.02, "Vzz_axis": "along b (towards a neighbouring Mg)", "isotope": "25Mg", "quadrupole_coupling_size_MHz": 1.56, "highest_NQR_line_MHz": 0.468}, "Mg2": {"Vzz_1e21_V_per_m2": 0.67, "asymmetry": 0.9, "Vzz_axis": "at 72° to its shortest bond (to Tl)", "isotope": "25Mg", "quadrupole_coupling_size_MHz": 3.23, "highest_NQR_line_MHz": 0.868}, "Mg3": {"Vzz_1e21_V_per_m2": -0.82, "asymmetry": 0.13, "Vzz_axis": "at 27° to its shortest bond (to Tl)", "isotope": "25Mg", "quadrupole_coupling_size_MHz": 3.96, "highest_NQR_line_MHz": 1.18}, "Tl": {"Vzz_1e21_V_per_m2": -5.87, "asymmetry": 0.27}}}, "ground_state": {"method": "r²SCAN", "program": "dft", "energy_above_hull_meV_per_atom": 0, "magnetic_order": "none"}, "notes_on_the_results": {"notes": ["At Tl, a coarser mesh of k-points may change the gradient by up to a quarter, or by 0.04 × 10²¹ V/m² where it is small.", "Where the asymmetry is near 1, Vzz's sign and axis say little."]}, "run_times": {"this_property": ["r²SCAN single point with electric field gradients, 2 runs (14 atoms): 8 s (320 k-points) and 13 s (600 k-points) on 16 vCPUs (AMD EPYC)."]}}